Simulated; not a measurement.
{"formula": "Ca4Au5Zn3", "space_group": "Pm", "property": "orbital make-up of the electronic states", "method": {"name": "r²SCAN, with Löwdin's projections of the states", "program": "our DFT code", "known_error": "In our tests on 61 crystals, our DFT code and VASP agreed within 0.05 eV on a centre and 1 point on a share nine times in ten, but another choice of orbitals often changes a share by 10 to 60% of itself, and typically moves a centre by 0.1 eV, or by 0.3 for an early metal's d and 0.7 for a metal's p."}, "notes": ["Our DFT code projects the states on free atoms' orbitals, made orthogonal by Löwdin's method, and our own script averages over energy, so counts and shares are approximate.", "A shell's centre is the mean energy of the middle 80% of its filled states, over all its element's atoms, and its marks are the means around their 10% and 90% points. Its count includes its share of the bonds, so a formally empty shell has one too.", "In our tests against measurement (in arXiv:1505.05245 and arXiv:2007.11150), r²SCAN put the d states of Zn and Cd 1.6 to 3.2 eV too high.", "Energies are from the Fermi level, and states are counted down to −12 eV, or −17 for Zn 3d. A shell may have gaps between its marks, so its centre is a mean and needn't be a level. Weight in a distant band can pull a mark far out, and the centre too.", "Densities of states are of both spins, and are converged to about 5%, except beside narrow peaks and in dips. Those at the Fermi level are averaged over about 0.1 eV, so beside a steep edge they take in its tail.", "The empty d shell of Ca is projected on for the shares, and not for the counts.", "The d shell of Ca is wide enough to take in part of the neighbours' states, so its weight at the Fermi level can be too high.", "These states are calculated without spin–orbit coupling, which would split Au 5d."], "caution": "Some of these results are doubtful; see the notes after them.", "structure": {"cell": {"a": 7.201, "b": 4.5, "c": 7.939, "beta": 90.56}, "sites": [["Ca", "1a", 0, 0, 0], ["Ca", "1a", 0.4973, 0, 0.8974], ["Ca", "1b", 0.0177, 0.5, 0.3889], ["Ca", "1b", 0.5084, 0.5, 0.4908], ["Au", "1a", 0.204, 0, 0.6185], ["Au", "1a", 0.3118, 0, 0.2842], ["Au", "1a", 0.7261, 0, 0.2921], ["Au", "1b", 0.2969, 0.5, 0.0774], ["Au", "1b", 0.7875, 0.5, 0.7922], ["Zn", "1a", 0.8239, 0, 0.6181], ["Zn", "1b", 0.1676, 0.5, 0.7724], ["Zn", "1b", 0.6838, 0.5, 0.1159]], "relaxed_in": "r²SCAN", "starting_structure": "a guess, made by putting other elements into another crystal's structure, and relaxing or resizing it with learned potentials"}, "values": {"filled_shells": {"Au 5d": {"electrons_per_atom": 9.8, "centre_eV": -4.85, "lower_mark_eV": -6.0, "upper_mark_eV": -3.6}, "Zn 3d": {"electrons_per_atom": 10.0, "centre_eV": -7.52, "lower_mark_eV": -7.7, "upper_mark_eV": -7.0}}, "states_at_the_fermi_level_per_eV_per_atom": 0.49, "mean_states_per_eV_per_atom_in_ranges_from_the_fermi_level": {"−1.5 to 0 eV": 0.3, "−0.3 to 0 eV": 0.43, "0 to 0.3 eV": 0.52, "0 to 1.5 eV": 0.5}, "shares_at_the_fermi_level_percent": {"Ca 3d": 31, "Au 5d": 4, "the rest": 64}, "states_at_the_fermi_level_per_eV_per_atom_of_its_element": {"Ca 3d": 0.46, "Au 5d": 0.052, "Zn 3d": 0.005}}, "ground_state": {"method": "r²SCAN", "program": "our DFT code", "energy_above_hull_meV_per_atom": 1, "magnetic_order": "none"}, "notes_on_the_results": {"notes": ["Within 1.5 eV of the Fermi level the density of states, per eV and atom and averaged over about 0.1 eV, is highest (0.57) at +0.70 eV. Within 1.5 eV of the Fermi level it is lowest (0.21) at −1.20 eV.", "The rest of the states lies in shells that aren't named, such as most elements' outer s, or in no orbital, as between the atoms. At the Fermi level it is so large that the named shells are a poor description. Most metals' empty p shells aren't projected on, so their neighbours' counts and shares take in part of that weight."]}, "run_times": {"this_property": ["Our DFT code, r²SCAN single point with density of states, 2 runs (12 atoms, 200 k-points, 1,215-point k-mesh for the density of states): 1.9 to 2.0 min each on 16 vCPUs (AMD EPYC).", "Of these, the runs added for the analysis of the shells (methods run: r²SCAN) used 31 vCPU-minutes.", "Of these, the runs added for the analysis of the Fermi level (methods run: r²SCAN) used 32 vCPU-minutes.", "A calculation may also rest on runs that weren't added for it."]}}